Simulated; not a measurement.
{"formula": "VMo2CoP4", "space_group": "P-3m1", "property": "orbital make-up of the electronic states", "method": {"name": "r²SCAN, with Löwdin's projections of the states", "program": "our DFT code", "known_error": "In our tests on 61 crystals, our DFT code and VASP agreed within 0.05 eV on a centre and 1 point on a share nine times in ten, but another choice of orbitals often changes a share by 10 to 60% of itself, and typically moves a centre by 0.1 eV, or by 0.3 for an early metal's d and 0.7 for a metal's p."}, "notes": ["Our DFT code projects the states on free atoms' orbitals, made orthogonal by Löwdin's method, and our own script averages over energy, so counts and shares are approximate.", "A shell's centre is the mean energy of the middle 80% of its filled states, over all its element's atoms, and its marks are the means around their 10% and 90% points. Its count includes its share of the bonds, so a formally empty shell has one too.", "Energies are from the Fermi level, and states are counted down to −12 eV, or −17 for V 3d, Mo 4d and P 3p. A shell may have gaps between its marks, so its centre is a mean and needn't be a level. Weight in a distant band can pull a mark far out, and the centre too.", "Densities of states are of both spins, and are converged to about 5%, except beside narrow peaks and in dips. Those at the Fermi level are averaged over about 0.1 eV, so beside a steep edge they take in its tail.", "The rest of the states lies in shells that aren't named, such as most elements' outer s, or in no orbital, as between the atoms. Most metals' empty p shells aren't projected on, so their neighbours' counts and shares take in part of that weight.", "The remaining notes are on the crystal's structure and ground state.", "r²SCAN puts the magnetic metals Cr, Fe and Co too low in energy beside many of their compounds, so one that has been made can seem unstable, most of all where that element is among its competing phases.", "r²SCAN can give a metal moments that are too large, or that the real one lacks, and can choose the wrong order."], "values": {"filled_shells": {"V 3d": {"electrons_per_atom": 4.1, "centre_eV": -2.21, "lower_mark_eV": -6.0, "upper_mark_eV": -0.3}, "Mo 4d": {"electrons_per_atom": 5.4, "centre_eV": -3.35, "lower_mark_eV": -7.9, "upper_mark_eV": -0.9}, "Co 3d": {"electrons_per_atom": 8.0, "centre_eV": -2.4, "lower_mark_eV": -5.1, "upper_mark_eV": -0.8}, "P 3p": {"electrons_per_atom": 3.5, "centre_eV": -4.67, "lower_mark_eV": -7.1, "upper_mark_eV": -2.3}}, "states_at_the_fermi_level_per_eV_per_atom": 0.44, "mean_states_per_eV_per_atom_in_ranges_from_the_fermi_level": {"−1.5 to 0 eV": 0.64, "−0.3 to 0 eV": 0.52, "0 to 0.3 eV": 0.45, "0 to 1.5 eV": 0.45}, "shares_at_the_fermi_level_percent": {"Mo 4d": 31, "V 3d": 30, "Co 3d": 19, "P 3p": 15, "the rest": 6}, "states_at_the_fermi_level_per_eV_per_atom_of_its_element": {"V 3d": 1.05, "Mo 4d": 0.54, "Co 3d": 0.67, "P 3p": 0.13}}, "structure": {"cell": {"a": 3.259, "c": 11.813}, "sites": [["V", "1a", 0, 0, 0], ["Mo", "2c", 0, 0, 0.2641], ["Co", "1b", 0, 0, 0.5], ["P", "2d", "1/3", "2/3", 0.1287], ["P", "2d", "1/3", "2/3", 0.3965]], "relaxed_in": "r²SCAN", "starting_structure": "a calculated one from the Open Quantum Materials Database"}, "ground_state": {"method": "r²SCAN", "program": "our DFT code", "energy_above_hull_meV_per_atom": 14, "magnetic_order": "antiferromagnetic"}, "notes_on_the_results": {"notes": ["Within 1.5 eV of the Fermi level the density of states, per eV and atom and averaged over about 0.1 eV, is highest (1.21) at −1.30 eV. It stays above half of that from −1.48 to −0.98 eV. Within 1.5 eV of the Fermi level it is lowest (0.34) at +0.65 eV."]}, "run_times": {"this_property": ["Our DFT code, r²SCAN single point with density of states (16 atoms, 231 k-points, 1,440-point k-mesh for the density of states, spin-polarised): 2.1 min on 16 vCPUs (AMD EPYC)."]}}